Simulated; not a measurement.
{"formula": "Mn2CoAl", "space_group": "P4mm", "property": "electric field gradients and quadrupole couplings", "method": {"name": "r²SCAN", "program": "dft", "known_error": "In our tests on 74 crystals, none a known magnet or with a U, 83 quadrupole couplings lay typically 10% from the measured ones, but small ones can be far off, and in four salts with nearly degenerate d orbitals Fe's Mössbauer splittings were mostly 1.6 to 3 times too large."}, "notes": ["The gradients are for atoms at rest. Vzz is the tensor's principal value of largest size. A coupling is the size of eQVzz/h, for the isotope's tabulated quadrupole moment Q (Stone, IAEA, INDC(NDS)-0833, 2021). A site's number counts its element's sites in the structure's order.", "The gradients are those of the magnetic state, whose order, uneven filling of the orbitals or slight distortion can give a site a gradient or an asymmetry that the structure's symmetry forbids. Where it makes a site's atoms differ, the largest is given. An NQR line leaves out the hyperfine field of that order, which would split it.", "The remaining notes are on the crystal's structure and ground state.", "r²SCAN puts the magnetic metals Cr, Fe and Co too low in energy beside many of their compounds, so one that has been made can seem unstable, most of all where that element is among its competing phases.", "r²SCAN can give a metal moments that are too large, or that the real one lacks, and can choose the wrong order.", "r²SCAN's large moments on Mn made several metals' volumes over 5% too large in our tests."], "caution": "Some of these results are doubtful; see the notes after them.", "structure": {"cell": {"a": 2.963, "c": 5.829}, "sites": [["Mn", "1a", 0, 0, 0], ["Mn", "1b", 0.5, 0.5, 0.2563], ["Co", "1a", 0, 0, 0.4937], ["Al", "1b", 0.5, 0.5, 0.7214]], "relaxed_in": "r²SCAN", "starting_structure": "a calculated one from the Alexandria database"}, "values": {"sites": {"Mn1": {"Vzz_1e21_V_per_m2": -0.35, "asymmetry": 0.0, "isotope": "55Mn", "quadrupole_coupling_size_MHz": 2.83, "highest_NQR_line_MHz": 0.849}, "Mn2": {"Vzz_1e21_V_per_m2": 0.67, "asymmetry": 0.0, "isotope": "55Mn", "quadrupole_coupling_size_MHz": 5.35, "highest_NQR_line_MHz": 1.6}, "Co": {"Vzz_1e21_V_per_m2": 0.7, "asymmetry": 0.0, "isotope": "59Co", "quadrupole_coupling_size_MHz": 7.06, "highest_NQR_line_MHz": 1.51}, "Al": {"Vzz_1e21_V_per_m2": -0.29, "asymmetry": 0.0, "Vzz_axis": "along c (towards a neighbouring Mn)", "isotope": "27Al", "quadrupole_coupling_size_MHz": 1.04, "highest_NQR_line_MHz": 0.312}}}, "ground_state": {"method": "r²SCAN", "program": "dft", "energy_above_hull_meV_per_atom": 37, "magnetic_order": "ferrimagnetic"}, "notes_on_the_results": {"notes": ["By Löwdin's projections, Al's p orbital along the axis of Vzz holds 1.00 electrons, and the two across it 0.87 each on average. These counts move charge from anions to cations, so they compare only between sites with like neighbours, and to about 0.03 electron. In our tests an imbalance of under 0.2 electron followed the gradient poorly.", "At Mn1, Mn2 and Co, a coarser mesh of k-points may change the gradient by up to a quarter, or by 0.04 × 10²¹ V/m² where it is small.", "The remaining notes are on the crystal's structure and ground state.", "The crystal lies 37 meV per atom above another structure of this formula, one from our own calculations in space group Fm-3m.", "Another structure of this formula, one from the Materials Project in space group F-43m, lies 8 meV per atom below the crystal."]}, "run_times": {"this_property": ["r²SCAN single point with electric field gradients, 2 runs (4 atoms, spin-polarised): 41 s (7,744 k-points) and 95 s (18,954 k-points) on 16 vCPUs (AMD EPYC).", "r²SCAN single point (4 atoms, 3,872 k-points, spin-polarised): 86 s on 4 vCPUs (AMD EPYC).", "Together these used 42 vCPU-minutes."]}}